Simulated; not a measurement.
{"material": "amorphous La₂Si₂O₇", "defect": "Al in place of La", "method": "These results are calculated by density functional theory, in the hybrid HSE06 unless a key names another functional. The film is modelled by 6 periodic cells, with no surface, which were chosen from 8 for a low energy, a wide gap and few dangling bonds. First the learned potential PET-MAD-S 1.6 quenched them from the melt at about 70 K/ps, with springs to keep hot anions from pairing. r²SCAN then aged each by keeping whichever of over 100 local disturbances lowered it, and r²SCAN+rVV10 relaxed it to zero stress. Plain r²SCAN then relaxed its atoms once more. Each site is a random La atom of a cell. The film only relaxes about the defect, and isn't melted or annealed with it, so an impurity that was there during growth may be bonded otherwise. Our plane-wave PAW DFT code relaxed each charge at fixed volume and spin, first in r²SCAN (500 eV) from distorted starts and from the neighbouring charges' structures, and then in HSE06 (450 eV) from the best of those, at Γ. Spin–orbit coupling and zero-point motion are left out. Charged cells have Kumagai and Oba's correction, and vertical levels that of Gake et al., both in our own code, with the film's dielectric constants from perturbation theory in r²SCAN, at Γ in one to three of its cells.", "known_error": "In our tests, mostly on vacancies, H and main-group guests in oxides and nitrides, a site's thermodynamic level in HSE06 moved by 0.05 eV in VASP at the same structures (root mean square), by 0.2 in a cell four times as large, and by 0.2 with 60% more starts, which moved a mean of six sites by 0.1. Most hardly moved, and a few by 1 eV or more. Those starts moved HSE06's vertical levels by 0.4 eV, and formation energies in both HSE06 and r²SCAN by 0.2, apart from two sites in Si₃N₄. Where we compared them, HSE06's gaps of such cells lay from about 1.5 eV under measured ones (SiO₂ and AlN) to about 1 over (Nb₂O₅), so whether a level near an edge is in a real film's gap isn't settled.", "check_against_measurements": "In HSE06, eleven vertical levels in amorphous oxides were 0.9 eV from measured absorption, photoemission and detrapping energies (root mean square), which misses our bar of 0.6, though an absorption also has the attraction that these leave out. The error in a change was 1.2 eV, against 2.1 for predicting none. HSE06's thermodynamic levels in two silicate glasses failed against redox potentials in melts: under 80% of pairs were in order, and changes were worse than predicting none. A melt compensates each charge and these cells don't, and the errors follow the defect's charge, by about 1 eV for each unit.", "definitions": "A level is the Fermi level at which two relaxed charges are equal in energy, whatever barrier lies between them. A vertical level keeps the atoms of its first charge, and has no attraction between electron and hole. Each method's edges are its own highest filled and lowest empty levels of the same cell with nothing added. They can be tail states, and they and the film's own traps can lie on the miscoordinated atoms that a fast quench leaves. U is the level at which a charge gains an electron less that at which it loses one. It is given only at sites where every carrier is on or beside the defect, and the spin on the Al changes in both steps with no bond between anions made or broken, so its mean needn't be the difference of the mean levels. A carrier counts as spread if under about half of it lies in a sphere of 15 atoms' volume. So small a cell can't hold a shallow, hydrogen-like state. A state with no unpaired electron is spin-restricted. Each method has its own state of each charge, which is the lowest that it found, except that one with a spread carrier has to be 0.7 eV lower to count, and one with a carrier trapped elsewhere 0.5 eV. Charges that weren't tried can be lower, as the film itself can trap further carriers. A bond is any contact within 0.45 Å of the covalent radii's sum that no third atom bridges at over 80°. Formation energies have the Fermi level at the method's own valence edge, and exchange atoms with fcc Al and double hcp La. They leave out what the glass itself gained, where undoing the defect shows a gain. If the Al held all the change, its formal valence would be the charge plus 3.", "charges_tried": ["+1", "0", "−1"], "sites": 6, "levels": [{"charges": "+1/0", "above_valence_edge_in_hse06_ev": {"mean": 0.95, "standard_deviation": 0.15, "sites": 6}, "below_conduction_edge_in_hse06_ev": {"mean": 4.88, "standard_deviation": 0.16, "sites": 6}, "above_valence_edge_by_site_in_hse06_ev": [1.07, 1.03, 1.05, 1.06, 0.76, 0.75], "above_valence_edge_where_all_carriers_are_on_or_beside_the_defect_in_hse06_ev": {"mean": 0.97, "standard_deviation": 0.15, "sites": 4}, "above_valence_edge_in_r2scan_ev": {"mean": 0.24, "standard_deviation": 0.12, "sites": 6}, "notes_on_hse06": ["At 4 of the 6 sites the spin changes on the atoms beside the Al, and hardly on the Al itself.", "At 2 of the 6 sites a carrier lies mainly on the film's atoms beyond the defect's first neighbours at charge +1, in a trap that the film has anyway or that the defect made."]}, {"charges": "0/−1", "above_valence_edge_in_hse06_ev": {"mean": 5.24, "standard_deviation": 0.45, "sites": 6}, "below_conduction_edge_in_hse06_ev": {"mean": 0.59, "standard_deviation": 0.34, "sites": 6}, "above_valence_edge_by_site_in_hse06_ev": [5.81, 5.68, 5.04, 5.4, 4.77, 4.77], "above_valence_edge_where_all_carriers_are_on_or_beside_the_defect_in_hse06_ev": {"mean": 5.63, "standard_deviation": 0.21, "sites": 3}, "above_valence_edge_in_r2scan_ev": {"mean": 4.43, "standard_deviation": 0.45, "sites": 6}, "notes_on_hse06": ["At 3 of the 6 sites a carrier lies mainly on the film's atoms beyond the defect's first neighbours at charge −1, in a trap that the film has anyway or that the defect made."]}], "vertical_levels": [{"from_charge": "+1", "to_charge": "0", "above_valence_edge_in_hse06_ev": {"mean": 3.21, "standard_deviation": 0.17, "sites": 4}, "below_conduction_edge_in_hse06_ev": {"mean": 2.62, "standard_deviation": 0.18, "sites": 4}, "above_valence_edge_by_site_in_hse06_ev": [null, 3.19, 3.32, 3.35, null, 2.99], "notes_on_hse06": ["At 2 of the 6 sites there is no value, as a carrier lay away from the defect, the orbital nearest the gap wasn't the defect's, the changed state wasn't found on it, or a calculation failed. The mean leaves such sites out."]}, {"from_charge": "0", "to_charge": "+1", "above_valence_edge_in_hse06_ev": {"mean": -0.45, "sites": 1}, "below_conduction_edge_in_hse06_ev": {"mean": 6.16, "sites": 1}, "above_valence_edge_by_site_in_hse06_ev": [null, null, null, -0.45, null, null], "notes_on_hse06": ["At 5 of the 6 sites there is no value, as a carrier lay away from the defect, the orbital nearest the gap wasn't the defect's, the changed state wasn't found on it, or a calculation failed. The mean leaves such sites out.", "At 1 of the 6 sites it lies within the valence band."]}, {"from_charge": "−1", "to_charge": "0", "above_valence_edge_in_hse06_ev": {"mean": 2.6, "standard_deviation": 0.41, "sites": 3}, "below_conduction_edge_in_hse06_ev": {"mean": 3.32, "standard_deviation": 0.63, "sites": 3}, "above_valence_edge_by_site_in_hse06_ev": [2.13, 2.82, null, 2.86, null, null], "notes_on_hse06": ["At 3 of the 6 sites there is no value, as a carrier lay away from the defect, the orbital nearest the gap wasn't the defect's, the changed state wasn't found on it, or a calculation failed. The mean leaves such sites out."]}], "states_in_hse06": [{"charge": "+1", "sites_by_where_its_carriers_lie": {"on or beside the defect": 4, "some trapped elsewhere in the film": 2}, "sites_where_it_is_the_lowest_of_the_charges_tried_somewhere_in_the_gap": 6, "sites_by_unpaired_electrons": {"1": 6}, "sites_by_element_with_most_spin": {"O": 6}, "the_guests_spin_and_bonds_are_of": "the 4 of these sites with no carrier elsewhere", "spin_on_the_added_Al_where_the_state_has_unpaired_electrons": {"mean": -0.01, "standard_deviation": 0.0, "sites": 4}, "bonds_of_the_added_Al": {"O": {"mean_number": 5.0, "mean_length_angstrom": 1.87}}, "formation_energy_in_r2scan_ev": {"mean": 1.89, "standard_deviation": 0.8, "sites": 6}}, {"charge": "0", "sites_where_it_is_the_lowest_of_the_charges_tried_somewhere_in_the_gap": 6, "sites_by_unpaired_electrons": {"0": 6}, "bonds_of_the_added_Al": {"O": {"mean_number": 4.5, "mean_length_angstrom": 1.83}}, "formation_energy_in_r2scan_ev": {"mean": 2.13, "standard_deviation": 0.81, "sites": 6}}, {"charge": "−1", "sites_by_where_its_carriers_lie": {"on or beside the defect": 3, "some trapped elsewhere in the film": 3}, "sites_where_it_is_the_lowest_of_the_charges_tried_somewhere_in_the_gap": 6, "sites_by_unpaired_electrons": {"1": 6}, "sites_by_element_with_most_spin": {"Al": 3, "La": 3}, "the_guests_spin_and_bonds_are_of": "the 3 of these sites with no carrier elsewhere", "spin_on_the_added_Al_where_the_state_has_unpaired_electrons": {"mean": 0.61, "standard_deviation": 0.05, "sites": 3}, "bonds_of_the_added_Al": {"O": {"mean_number": 3.0, "mean_length_angstrom": 1.8}, "La": {"mean_number": 0.3, "mean_length_angstrom": 3.39}}, "formation_energy_in_r2scan_ev": {"mean": 6.55, "standard_deviation": 1.15, "sites": 6}}], "film": {"cells": 6, "atoms_in_a_cell": {"La": 20, "O": 70, "Si": 20}, "atoms_of_all_its_cells_by_number_of_bonds_in_r2scan": {"La": {"6": 12, "7": 42, "8": 59, "9": 7}, "O": {"2": 26, "3": 247, "4": 147}, "Si": {"4": 120}}, "density_in_r2scan_rvv10_g_per_cm3": 4.7, "static_dielectric_constant_in_r2scan": 13.55, "electronic_dielectric_constant_in_r2scan": 3.26, "gap_in_hse06_ev": 5.83, "gap_in_r2scan_ev": 4.61, "cells_found_to_trap_one_hole_stably_with_nothing_added_in_hse06": "6 of 6", "level_of_that_hole_above_valence_edge_in_hse06_ev": {"mean": 1.02, "standard_deviation": 0.19, "sites": 6}, "cells_found_to_trap_one_electron_stably_with_nothing_added_in_hse06": "6 of 6", "level_of_that_electron_above_valence_edge_in_hse06_ev": {"mean": 5.15, "standard_deviation": 0.28, "sites": 6}}, "run_times": ["a batch of r²SCAN relaxations in our DFT code, 109 runs (110 atoms): 13 to 754 s each on 16 vCPUs (AMD EPYC, Intel Xeon).", "a batch of HSE06 relaxations in our DFT code, 36 runs (110 atoms): 52 to 1,386 s each on 16 vCPUs (AMD EPYC, Intel Xeon).", "a batch of HSE06 single points in our DFT code, 5 runs (110 atoms): 41 to 191 s each on 16 vCPUs (AMD EPYC)."]}